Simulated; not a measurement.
{"material": "amorphous Mg₀.₉La₀.₁O₁.₀₅ on Ge", "family": "amorphous insulators on silicon, germanium and other cubic channels", "design": {"channel": "Ge", "host": "Mg", "guest": "La", "share": 0.1, "nitrogen": 0}, "what": "one periodic stack of amorphous Mg₀.₉La₀.₁O₁.₀₅ and Ge(001), with two interfaces", "formula": "La8Mg67Ge88O95", "method": "A stack is periodic, with two abrupt interfaces on Ge(001), and has no native oxide, interlayer, hydrogen or fixed charge. The insulator has just enough extra anions to take the electrons of the faces' cut bonds. The insulator was melted and quenched between the faces by the learned potential PET-MAD, with every mass set to 25 u, under restraints that keep the channel whole, its back bonds free of anions, the anions apart and the film unpolarised. Then r²SCAN relaxed it for up to about eight steps at one k-point, with the channel's inner planes held, and lined up the two sides by the potentials at their atoms. The insulator's edges are medians over 6 cells of the glass alone, which PET-MAD quenched and r²SCAN relaxed. They are from PBE0 with 1/ε∞ of exact exchange, in one snapshot of PET-MAD's zero-point and 300 K vibrations. The channel's edges are HSE06's at r²SCAN's lattice, with the valence edge raised as spin–orbit coupling raises r²SCAN's. The code is our DFT code, but for the channel's lattice and spin–orbit shift and the glass's ε∞, which are VASP's.", "check_against_measurements": {"summary": "This method failed its check, against internal photoemission from one group on 12 channels and photoemission from seven groups on silicon. Between channels, a change in the insulator's conduction edge over the channel's valence edge was 0.68 eV off (root mean square), where 0.5 was allowed and predicting no change gives 0.70. A change of insulator was 0.69 eV off for electrons, against 0.64, and 0.87 for holes, against 0.92. Without silica, both were about twice as far off as predicting no change. Against internal photoemission, the conduction edges of insulators other than silica lay 0.5 eV too low on silicon, on average, and 0.5 eV too high on germanium. Barriers for holes were 0.7 eV too high on average, and Al₂O₃'s and HfO₂'s on silicon 0.9 to 2.3 eV too high. Nine of the alloy channels weren't compared, SiGe among them. The channel's gap, which the barrier for electrons subtracts, is unchecked, as are the density, the permittivity and the bonds.", "properties": {}}, "caveats": ["The potential feels no long-range field, and it sets where the ions near the interface end up, and so the interface's dipole. Melting eight pairs again in r²SCAN moved their mean barriers by up to 0.7 eV, and the standard errors leave that out.", "A stack has a gap if r²SCAN gives it over 0.3 eV at its one k-point. The others are averaged in, and the mean is unsound if they are the majority.", "By our own rule, a cell is partly crystallised if its cations' strongest Bragg peak is over half a perfect crystal's. Glassy ones have 0.15 to 0.4 of it, and some lie between.", "The hybrid's gaps of these glasses can miss those of real films by about 2 eV either way. Silica's is 9.9 eV against a measured 8.9 (Afanas'ev and Stesmans, 2000)."], "this_stack": {"electron_barrier_ev": 2.724, "hole_barrier_ev": 2.275, "r2scan_gap_at_one_k_point_ev": 0.883}, "mean_of_all_stacks": {"electron_barrier_ev": 2.518, "hole_barrier_ev": 2.481, "percent_with_a_gap": 90.0}, "partly_crystallised": false, "strongest_bragg_peak_of_the_cations": 0.173, "mean_atom_of_the_channel_faces": {"bonds_to_insulator_anions": 2.0, "bonds_to_insulator_cations": 0.062, "bonds_along_the_face": 0.0, "share_with_under_four_bonds": 0.0}, "largest_force_left_ev_angstrom": 0.078, "quench_ps": 15.0, "structure_from_learned_potential": {"lattice_angstrom": [[11.361, 0.0, 0.0], [0.0, 11.361, 0.0], [0.0, 0.0, 32.649]], "sites_fractional": [["Ge", 0.9756, 0.9835, 0.4398], ["Ge", 0.299, 0.2595, 0.4392], ["Ge", 0.0289, 0.5212, 0.4396], ["Ge", 0.2413, 0.7316, 0.4319], ["Ge", 0.5168, 0.0064, 0.4305], ["Ge", 0.7382, 0.22, 0.4306], ["Ge", 0.4889, 0.4954, 0.4402], ["Ge", 0.7801, 0.7477, 0.4358], ["Ge", 0.1347, 0.3659, 0.3994], ["Ge", 0.3853, 0.1273, 0.3882], ["Ge", 0.1239, 0.8788, 0.3952], ["Ge", 0.376, 0.6157, 0.3906], ["Ge", 0.6283, 0.3791, 0.3957], ["Ge", 0.8795, 0.1152, 0.3892], ["Ge", 0.6287, 0.8565, 0.3929], ["Ge", 0.8914, 0.6195, 0.3908], ["Ge", 0.0047, 0.2515, 0.3508], ["Ge", 0.2488, 0.0015, 0.3496], ["Ge", 0.0053, 0.755, 0.3482], ["Ge", 0.246, 0.4924, 0.3495], ["Ge", 0.508, 0.2578, 0.3476], ["Ge", 0.7471, 0.9924, 0.3483], ["Ge", 0.4977, 0.7449, 0.3484], ["Ge", 0.7525, 0.5001, 0.35], ["Ge", 0.125, 0.125, 0.3045], ["Ge", 0.375, 0.375, 0.3045], ["Ge", 0.125, 0.625, 0.3045], ["Ge", 0.375, 0.875, 0.3045], ["Ge", 0.625, 0.125, 0.3045], ["Ge", 0.875, 0.375, 0.3045], ["Ge", 0.625, 0.625, 0.3045], ["Ge", 0.875, 0.875, 0.3045], ["Ge", 0.0, 0.0, 0.261], ["Ge", 0.25, 0.25, 0.261], ["Ge", 0.0, 0.5, 0.261], ["Ge", 0.25, 0.75, 0.261], ["Ge", 0.5, 0.0, 0.261], ["Ge", 0.75, 0.25, 0.261], ["Ge", 0.5, 0.5, 0.261], ["Ge", 0.75, 0.75, 0.261], ["Ge", 0.125, 0.375, 0.2175], ["Ge", 0.375, 0.125, 0.2175], ["Ge", 0.125, 0.875, 0.2175], ["Ge", 0.375, 0.625, 0.2175], ["Ge", 0.625, 0.375, 0.2175], ["Ge", 0.875, 0.125, 0.2175], ["Ge", 0.625, 0.875, 0.2175], ["Ge", 0.875, 0.625, 0.2175], ["Ge", 0.0, 0.25, 0.174], ["Ge", 0.25, 0.0, 0.174], ["Ge", 0.0, 0.75, 0.174], ["Ge", 0.25, 0.5, 0.174], ["Ge", 0.5, 0.25, 0.174], ["Ge", 0.75, 0.0, 0.174], ["Ge", 0.5, 0.75, 0.174], ["Ge", 0.75, 0.5, 0.174], ["Ge", 0.125, 0.125, 0.1305], ["Ge", 0.375, 0.375, 0.1305], ["Ge", 0.125, 0.625, 0.1305], ["Ge", 0.375, 0.875, 0.1305], ["Ge", 0.625, 0.125, 0.1305], ["Ge", 0.875, 0.375, 0.1305], ["Ge", 0.625, 0.625, 0.1305], ["Ge", 0.875, 0.875, 0.1305], ["Ge", 0.0008, 0.0065, 0.0882], ["Ge", 0.2482, 0.2538, 0.0847], ["Ge", 0.9989, 0.4991, 0.0875], ["Ge", 0.2509, 0.7521, 0.0888], ["Ge", 0.5056, 0.0009, 0.0864], ["Ge", 0.7484, 0.2499, 0.0849], ["Ge", 0.4949, 0.5076, 0.0863], ["Ge", 0.7462, 0.7502, 0.0856], ["Ge", 0.1221, 0.3861, 0.0404], ["Ge", 0.3851, 0.1312, 0.0448], ["Ge", 0.1316, 0.8836, 0.0486], ["Ge", 0.3768, 0.6417, 0.042], ["Ge", 0.616, 0.3809, 0.0442], ["Ge", 0.891, 0.1343, 0.0415], ["Ge", 0.6331, 0.883, 0.0397], ["Ge", 0.8684, 0.6168, 0.0448], ["Ge", 0.9885, 0.2805, 0.9922], ["Ge", 0.2711, 0.9924, 0.0057], ["Ge", 0.9999, 0.7548, 0.0124], ["Ge", 0.2148, 0.5542, 0.0023], ["Ge", 0.4888, 0.2673, 0.9982], ["Ge", 0.8039, 0.9736, 0.0012], ["Ge", 0.4868, 0.7817, 0.996], ["Ge", 0.7565, 0.4781, 0.9993], ["O", 0.3835, 0.3115, 0.9604], ["Mg", 0.9775, 0.2864, 0.8856], ["Mg", 0.6943, 0.2524, 0.8483], ["O", 0.8536, 0.9212, 0.5571], ["O", 0.7715, 0.6838, 0.4846], ["La", 0.4734, 0.9043, 0.8997], ["Mg", 0.4339, 0.9377, 0.6495], ["Mg", 0.4579, 0.1233, 0.5113], ["Mg", 0.1912, 0.729, 0.7486], ["Mg", 0.9709, 0.8066, 0.675], ["La", 0.0971, 0.8374, 0.8473], ["La", 0.4284, 0.4186, 0.543], ["O", 0.3752, 0.8909, 0.9796], ["Mg", 0.0398, 0.0955, 0.8118], ["Mg", 0.6024, 0.6124, 0.9113], ["O", 0.4946, 0.4744, 0.7059], ["O", 0.0914, 0.1139, 0.6981], ["O", 0.1345, 0.6326, 0.4549], ["O", 0.4269, 0.7604, 0.6461], ["Mg", 0.3021, 0.9347, 0.5832], ["O", 0.9697, 0.4556, 0.8981], ["Mg", 0.9099, 0.6358, 0.5197], ["La", 0.3083, 0.4883, 0.7477], ["O", 0.7474, 0.6878, 0.7897], ["O", 0.9964, 0.0366, 0.4898], ["Mg", 0.4714, 0.4437, 0.8395], ["O", 0.7694, 0.2133, 0.7035], ["Mg", 0.0104, 0.5679, 0.694], ["O", 0.0384, 0.4455, 0.5864], ["Mg", 0.4203, 0.377, 0.6636], ["Mg", 0.7244, 0.9883, 0.8685], ["O", 0.4961, 0.8101, 0.7825], ["O", 0.2426, 0.5212, 0.5426], ["O", 0.3067, 0.1706, 0.4829], ["O", 0.7376, 0.3271, 0.7973], ["O", 0.9212, 0.4895, 0.8075], ["O", 0.8675, 0.2433, 0.5582], ["La", 0.3689, 0.1547, 0.7269], ["O", 0.7763, 0.4095, 0.6289], ["O", 0.0517, 0.2653, 0.8292], ["Mg", 0.7452, 0.5085, 0.8105], ["O", 0.3351, 0.6703, 0.7198], ["O", 0.4651, 0.2092, 0.6544], ["O", 0.8679, 0.8988, 0.8704], ["O", 0.9553, 0.7163, 0.8246], ["O", 0.1092, 0.5754, 0.7454], ["O", 0.0435, 0.733, 0.5442], ["Mg", 0.8501, 0.7667, 0.5942], ["Mg", 0.1841, 0.7209, 0.9278], ["Mg", 0.902, 0.5148, 0.6083], ["Mg", 0.8103, 0.3792, 0.6864], ["O", 0.9866, 0.3904, 0.6933], ["Mg", 0.2377, 0.2182, 0.9359], ["Mg", 0.1478, 0.9719, 0.7266], ["Mg", 0.375, 0.6454, 0.6004], ["Mg", 0.5465, 0.8759, 0.7324], ["O", 0.2389, 0.35, 0.8943], ["O", 0.9793, 0.4978, 0.4901], ["O", 0.6332, 0.8339, 0.8541], ["Mg", 0.2931, 0.6292, 0.849], ["Mg", 0.025, 0.9168, 0.5485], ["O", 0.4511, 0.5577, 0.8852], ["Mg", 0.204, 0.4615, 0.6067], ["O", 0.555, 0.986, 0.6869], ["Mg", 0.8047, 0.2399, 0.6129], ["O", 0.142, 0.6199, 0.8796], ["O", 0.6255, 0.3994, 0.5485], ["Mg", 0.2939, 0.0949, 0.8469], ["O", 0.1047, 0.666, 0.9834], ["Mg", 0.8036, 0.4494, 0.9094], ["O", 0.3063, 0.475, 0.8191], ["O", 0.8077, 0.25, 0.4771], ["Mg", 0.2189, 0.3304, 0.8344], ["O", 0.5245, 0.2891, 0.8616], ["La", 0.7124, 0.9603, 0.5113], ["O", 0.3955, 0.3753, 0.4593], ["Mg", 0.49, 0.6491, 0.6917], ["O", 0.3212, 0.7756, 0.5597], ["Mg", 0.6086, 0.3985, 0.7505], ["Mg", 0.7917, 0.7445, 0.8481], ["O", 0.0808, 0.8583, 0.9238], ["O", 0.8948, 0.1144, 0.7745], ["O", 0.697, 0.5186, 0.952], ["O", 0.3809, 0.4538, 0.612], ["O", 0.8948, 0.8449, 0.9843], ["O", 0.1952, 0.0682, 0.9678], ["Mg", 0.2653, 0.7411, 0.6708], ["Mg", 0.6383, 0.6414, 0.5243], ["O", 0.8033, 0.6116, 0.5676], ["O", 0.7209, 0.8455, 0.6202], ["O", 0.5415, 0.7431, 0.9477], ["O", 0.8619, 0.9406, 0.6911], ["Mg", 0.6227, 0.1442, 0.6754], ["Mg", 0.746, 0.6445, 0.7304], ["O", 0.6956, 0.1137, 0.6218], ["O", 0.1319, 0.8169, 0.6998], ["O", 0.8599, 0.3693, 0.979], ["Mg", 0.3491, 0.8818, 0.7919], ["O", 0.738, 0.5795, 0.8709], ["O", 0.7597, 0.4751, 0.7316], ["Mg", 0.3682, 0.4436, 0.9206], ["O", 0.5196, 0.5624, 0.4869], ["Mg", 0.0298, 0.2662, 0.5873], ["Mg", 0.0829, 0.7115, 0.6041], ["Mg", 0.2028, 0.9785, 0.9151], ["Mg", 0.0956, 0.4372, 0.5301], ["O", 0.1583, 0.019, 0.5651], ["O", 0.6291, 0.7435, 0.7052], ["O", 0.5451, 0.6213, 0.5796], ["Mg", 0.1205, 0.2797, 0.6789], ["O", 0.1778, 0.2748, 0.6215], ["O", 0.9467, 0.136, 0.6291], ["O", 0.8013, 0.2723, 0.8942], ["O", 0.2994, 0.7729, 0.4786], ["Mg", 0.32, 0.1775, 0.62], ["O", 0.6123, 0.0595, 0.9057], ["Mg", 0.7204, 0.2726, 0.5293], ["O", 0.1376, 0.0409, 0.8607], ["Mg", 0.5827, 0.9423, 0.8085], ["La", 0.9276, 0.3263, 0.7697], ["O", 0.2782, 0.0111, 0.6391], ["O", 0.4272, 0.0028, 0.8279], ["Mg", 0.9598, 0.6242, 0.7744], ["O", 0.5927, 0.2172, 0.9634], ["Mg", 0.4302, 0.8228, 0.5128], ["O", 0.2477, 0.7479, 0.8054], ["Mg", 0.6996, 0.8807, 0.6763], ["Mg", 0.2092, 0.686, 0.5234], ["Mg", 0.9136, 0.1096, 0.6914], ["O", 0.5438, 0.2215, 0.7554], ["O", 0.097, 0.2676, 0.5286], ["O", 0.4773, 0.9571, 0.5911], ["Mg", 0.714, 0.1444, 0.7664], ["O", 0.3454, 0.0973, 0.9051], ["O", 0.0109, 0.8743, 0.6179], ["Mg", 0.6702, 0.504, 0.5922], ["Mg", 0.4926, 0.176, 0.8142], ["Mg", 0.9868, 0.5689, 0.855], ["O", 0.4747, 0.9711, 0.4814], ["O", 0.3162, 0.9673, 0.7413], ["Mg", 0.4933, 0.1883, 0.911], ["Mg", 0.7282, 0.1655, 0.9343], ["O", 0.6797, 0.9643, 0.7585], ["Mg", 0.13, 0.4725, 0.9134], ["O", 0.0584, 0.2634, 0.9443], ["O", 0.8544, 0.8829, 0.4516], ["O", 0.0688, 0.9433, 0.7809], ["O", 0.952, 0.6523, 0.6406], ["Mg", 0.5491, 0.1138, 0.59], ["O", 0.2122, 0.6293, 0.6293], ["O", 0.6165, 0.1331, 0.5341], ["O", 0.8223, 0.0338, 0.9517], ["O", 0.5654, 0.5144, 0.7966], ["Mg", 0.2183, 0.1544, 0.5345], ["La", 0.8667, 0.8951, 0.7643], ["Mg", 0.9239, 0.9102, 0.9263], ["O", 0.255, 0.5426, 0.9502], ["Mg", 0.83, 0.9966, 0.6126], ["Mg", 0.5824, 0.6864, 0.8053], ["O", 0.6318, 0.1089, 0.447], ["O", 0.3175, 0.2139, 0.8041], ["O", 0.2774, 0.3296, 0.7023], ["O", 0.2908, 0.8229, 0.8929], ["Mg", 0.9515, 0.2006, 0.5081], ["O", 0.3817, 0.1848, 0.5625], ["Mg", 0.1005, 0.0308, 0.6304], ["O", 0.5948, 0.809, 0.5301], ["O", 0.6619, 0.0967, 0.8247], ["O", 0.9096, 0.7029, 0.7235], ["Mg", 0.5694, 0.802, 0.5923]]}, "structure_after_r2scan": {"lattice_angstrom": [[11.361, 0.0, 0.0], [0.0, 11.361, 0.0], [0.0, 0.0, 32.649]], "sites_fractional": [["Ge", 0.9701, 0.9868, 0.4367], ["Ge", 0.2903, 0.2575, 0.4362], ["Ge", 0.0207, 0.5218, 0.437], ["Ge", 0.2354, 0.7301, 0.4298], ["Ge", 0.5102, 0.0075, 0.4281], ["Ge", 0.7308, 0.2197, 0.4282], ["Ge", 0.4828, 0.4897, 0.438], ["Ge", 0.7759, 0.7518, 0.4334], ["Ge", 0.1281, 0.3662, 0.3985], ["Ge", 0.3803, 0.1274, 0.3862], ["Ge", 0.1211, 0.8796, 0.3945], ["Ge", 0.3727, 0.6154, 0.3898], ["Ge", 0.624, 0.3785, 0.3943], ["Ge", 0.874, 0.1173, 0.3872], ["Ge", 0.6235, 0.8576, 0.3922], ["Ge", 0.8858, 0.6214, 0.3892], ["Ge", 0.0024, 0.2505, 0.3492], ["Ge", 0.2464, 0.9996, 0.3482], ["Ge", 0.0043, 0.7547, 0.3474], ["Ge", 0.2442, 0.4912, 0.3487], ["Ge", 0.5061, 0.2563, 0.3465], ["Ge", 0.7445, 0.9909, 0.3473], ["Ge", 0.4959, 0.7436, 0.3475], ["Ge", 0.7498, 0.499, 0.3488], ["Ge", 0.125, 0.125, 0.3045], ["Ge", 0.375, 0.375, 0.3045], ["Ge", 0.125, 0.625, 0.3045], ["Ge", 0.375, 0.875, 0.3045], ["Ge", 0.625, 0.125, 0.3045], ["Ge", 0.875, 0.375, 0.3045], ["Ge", 0.625, 0.625, 0.3045], ["Ge", 0.875, 0.875, 0.3045], ["Ge", 0.0, 0.0, 0.261], ["Ge", 0.25, 0.25, 0.261], ["Ge", 0.0, 0.5, 0.261], ["Ge", 0.25, 0.75, 0.261], ["Ge", 0.5, 0.0, 0.261], ["Ge", 0.75, 0.25, 0.261], ["Ge", 0.5, 0.5, 0.261], ["Ge", 0.75, 0.75, 0.261], ["Ge", 0.125, 0.375, 0.2175], ["Ge", 0.375, 0.125, 0.2175], ["Ge", 0.125, 0.875, 0.2175], ["Ge", 0.375, 0.625, 0.2175], ["Ge", 0.625, 0.375, 0.2175], ["Ge", 0.875, 0.125, 0.2175], ["Ge", 0.625, 0.875, 0.2175], ["Ge", 0.875, 0.625, 0.2175], ["Ge", 0.0, 0.25, 0.174], ["Ge", 0.25, 0.0, 0.174], ["Ge", 0.0, 0.75, 0.174], ["Ge", 0.25, 0.5, 0.174], ["Ge", 0.5, 0.25, 0.174], ["Ge", 0.75, 0.0, 0.174], ["Ge", 0.5, 0.75, 0.174], ["Ge", 0.75, 0.5, 0.174], ["Ge", 0.125, 0.125, 0.1305], ["Ge", 0.375, 0.375, 0.1305], ["Ge", 0.125, 0.625, 0.1305], ["Ge", 0.375, 0.875, 0.1305], ["Ge", 0.625, 0.125, 0.1305], ["Ge", 0.875, 0.375, 0.1305], ["Ge", 0.625, 0.625, 0.1305], ["Ge", 0.875, 0.875, 0.1305], ["Ge", 0.0005, 0.0063, 0.0885], ["Ge", 0.248, 0.2534, 0.0849], ["Ge", 0.9969, 0.4989, 0.0875], ["Ge", 0.2513, 0.7508, 0.0887], ["Ge", 0.5048, 0.0005, 0.0864], ["Ge", 0.7468, 0.2496, 0.0851], ["Ge", 0.4951, 0.5059, 0.0862], ["Ge", 0.745, 0.7495, 0.0859], ["Ge", 0.1179, 0.3821, 0.0401], ["Ge", 0.3812, 0.1279, 0.0442], ["Ge", 0.1294, 0.8817, 0.0487], ["Ge", 0.3726, 0.6362, 0.041], ["Ge", 0.6119, 0.376, 0.0432], ["Ge", 0.8867, 0.1313, 0.0417], ["Ge", 0.6276, 0.8779, 0.0393], ["Ge", 0.8642, 0.6148, 0.0445], ["Ge", 0.9821, 0.2766, 0.9923], ["Ge", 0.2667, 0.9889, 0.0051], ["Ge", 0.996, 0.7537, 0.0133], ["Ge", 0.2085, 0.5495, 0.0018], ["Ge", 0.4801, 0.2643, 0.9968], ["Ge", 0.7981, 0.971, 0.0021], ["Ge", 0.48, 0.7772, 0.9954], ["Ge", 0.752, 0.4748, 0.9987], ["O", 0.3645, 0.3116, 0.9637], ["Mg", 0.9644, 0.2768, 0.8839], ["Mg", 0.6809, 0.2444, 0.846], ["O", 0.8401, 0.918, 0.5545], ["O", 0.7612, 0.6916, 0.4825], ["La", 0.4581, 0.8941, 0.8976], ["Mg", 0.4169, 0.9371, 0.6474], ["Mg", 0.4426, 0.121, 0.5089], ["Mg", 0.1695, 0.7254, 0.7468], ["Mg", 0.9535, 0.804, 0.6722], ["La", 0.0815, 0.8304, 0.8459], ["La", 0.4138, 0.4155, 0.5427], ["O", 0.3699, 0.887, 0.9797], ["Mg", 0.0239, 0.0897, 0.8106], ["Mg", 0.5915, 0.6042, 0.9103], ["O", 0.4768, 0.4723, 0.7047], ["O", 0.073, 0.11, 0.696], ["O", 0.1265, 0.6319, 0.4513], ["O", 0.4101, 0.759, 0.6434], ["Mg", 0.2839, 0.9328, 0.5819], ["O", 0.9571, 0.4457, 0.8964], ["Mg", 0.8966, 0.635, 0.5173], ["La", 0.2911, 0.4876, 0.7464], ["O", 0.7348, 0.6811, 0.7876], ["O", 0.9914, 0.0455, 0.4852], ["Mg", 0.4583, 0.4373, 0.8384], ["O", 0.7527, 0.2097, 0.7018], ["Mg", 0.9897, 0.5644, 0.6924], ["O", 0.0229, 0.4453, 0.5837], ["Mg", 0.402, 0.3747, 0.6626], ["Mg", 0.7083, 0.979, 0.8664], ["O", 0.4811, 0.803, 0.7796], ["O", 0.23, 0.5213, 0.54], ["O", 0.2924, 0.1681, 0.4796], ["O", 0.7207, 0.3196, 0.795], ["O", 0.904, 0.4822, 0.8057], ["O", 0.8536, 0.2405, 0.5556], ["La", 0.3527, 0.1518, 0.7249], ["O", 0.7608, 0.4078, 0.6269], ["O", 0.0383, 0.2592, 0.8277], ["Mg", 0.7292, 0.5007, 0.8085], ["O", 0.315, 0.6686, 0.7173], ["O", 0.4478, 0.2075, 0.6524], ["O", 0.8514, 0.8899, 0.8703], ["O", 0.9419, 0.7072, 0.824], ["O", 0.0888, 0.5717, 0.7437], ["O", 0.03, 0.7294, 0.5418], ["Mg", 0.8299, 0.7614, 0.5924], ["Mg", 0.1705, 0.7116, 0.9266], ["Mg", 0.885, 0.5119, 0.6054], ["Mg", 0.7927, 0.3757, 0.6845], ["O", 0.9686, 0.3865, 0.6913], ["Mg", 0.2279, 0.2109, 0.9356], ["Mg", 0.1322, 0.9689, 0.7249], ["Mg", 0.3567, 0.6422, 0.5983], ["Mg", 0.5289, 0.8722, 0.7297], ["O", 0.2276, 0.3411, 0.8937], ["O", 0.9684, 0.4995, 0.487], ["O", 0.6167, 0.824, 0.8518], ["Mg", 0.2766, 0.6214, 0.8467], ["Mg", 0.012, 0.9113, 0.5504], ["O", 0.4404, 0.5473, 0.8854], ["Mg", 0.1863, 0.4592, 0.6058], ["O", 0.5391, 0.9837, 0.6844], ["Mg", 0.7887, 0.2391, 0.6101], ["O", 0.129, 0.6102, 0.8786], ["O", 0.6077, 0.3848, 0.5505], ["Mg", 0.2774, 0.0863, 0.8463], ["O", 0.1004, 0.6638, 0.9846], ["Mg", 0.7909, 0.4417, 0.9068], ["O", 0.293, 0.468, 0.8179], ["O", 0.7951, 0.2536, 0.475], ["Mg", 0.2059, 0.3229, 0.8332], ["O", 0.5109, 0.2811, 0.8596], ["La", 0.6994, 0.9542, 0.5091], ["O", 0.3872, 0.3714, 0.4562], ["Mg", 0.471, 0.6463, 0.6896], ["O", 0.3063, 0.7759, 0.5579], ["Mg", 0.5918, 0.3939, 0.7488], ["Mg", 0.7782, 0.7352, 0.8465], ["O", 0.0652, 0.848, 0.9242], ["O", 0.8781, 0.1092, 0.7742], ["O", 0.6923, 0.5138, 0.9514], ["O", 0.3624, 0.452, 0.6109], ["O", 0.8872, 0.8422, 0.9859], ["O", 0.186, 0.0602, 0.9675], ["Mg", 0.2471, 0.7403, 0.6685], ["Mg", 0.6269, 0.6422, 0.5225], ["O", 0.7848, 0.6078, 0.5639], ["O", 0.7018, 0.8439, 0.6169], ["O", 0.5322, 0.7362, 0.9473], ["O", 0.8439, 0.9386, 0.6873], ["Mg", 0.6066, 0.142, 0.6729], ["Mg", 0.7271, 0.6406, 0.7279], ["O", 0.6792, 0.1133, 0.6191], ["O", 0.1129, 0.815, 0.6976], ["O", 0.8549, 0.3654, 0.98], ["Mg", 0.3338, 0.8745, 0.7892], ["O", 0.7239, 0.5711, 0.8695], ["O", 0.743, 0.4713, 0.7298], ["Mg", 0.3555, 0.4355, 0.9201], ["O", 0.5185, 0.5528, 0.4845], ["Mg", 0.0152, 0.2646, 0.5848], ["Mg", 0.0652, 0.7077, 0.602], ["Mg", 0.1861, 0.9696, 0.9149], ["Mg", 0.0831, 0.4376, 0.5279], ["O", 0.1434, 0.0183, 0.5625], ["O", 0.6115, 0.7399, 0.702], ["O", 0.5275, 0.6164, 0.5765], ["Mg", 0.1036, 0.2775, 0.6773], ["O", 0.1604, 0.2718, 0.6199], ["O", 0.9295, 0.1334, 0.6265], ["O", 0.7877, 0.263, 0.8927], ["O", 0.2905, 0.7689, 0.477], ["Mg", 0.3037, 0.1761, 0.6173], ["O", 0.6004, 0.0474, 0.9057], ["Mg", 0.7048, 0.2661, 0.5272], ["O", 0.1197, 0.035, 0.8608], ["Mg", 0.5667, 0.9348, 0.8062], ["La", 0.9117, 0.3199, 0.7674], ["O", 0.2614, 0.0103, 0.6373], ["O", 0.4109, 0.9931, 0.827], ["Mg", 0.9368, 0.6199, 0.7726], ["O", 0.5778, 0.2203, 0.959], ["Mg", 0.4152, 0.8267, 0.5119], ["O", 0.2316, 0.7415, 0.8037], ["Mg", 0.6816, 0.8775, 0.6733], ["Mg", 0.1965, 0.6857, 0.5217], ["Mg", 0.8959, 0.1077, 0.6881], ["O", 0.5265, 0.2163, 0.7539], ["O", 0.0841, 0.2688, 0.5261], ["O", 0.4588, 0.9564, 0.5886], ["Mg", 0.697, 0.1398, 0.7647], ["O", 0.3324, 0.0904, 0.9044], ["O", 0.9981, 0.8723, 0.6152], ["Mg", 0.6518, 0.5, 0.5906], ["Mg", 0.4759, 0.1692, 0.8121], ["Mg", 0.9769, 0.5575, 0.8524], ["O", 0.4617, 0.9711, 0.478], ["O", 0.3015, 0.9629, 0.7389], ["Mg", 0.4828, 0.1768, 0.9074], ["Mg", 0.7148, 0.1562, 0.933], ["O", 0.663, 0.9594, 0.7562], ["Mg", 0.1169, 0.4624, 0.9125], ["O", 0.0483, 0.2565, 0.9442], ["O", 0.8495, 0.8868, 0.4485], ["O", 0.0537, 0.9373, 0.7796], ["O", 0.9322, 0.6504, 0.6374], ["Mg", 0.5337, 0.1121, 0.5872], ["O", 0.1947, 0.6281, 0.6269], ["O", 0.602, 0.1258, 0.531], ["O", 0.8123, 0.0294, 0.9525], ["O", 0.5507, 0.5098, 0.7955], ["Mg", 0.2015, 0.1515, 0.5308], ["La", 0.8503, 0.893, 0.7606], ["Mg", 0.9088, 0.9025, 0.9258], ["O", 0.2406, 0.5357, 0.9493], ["Mg", 0.8123, 0.9955, 0.6101], ["Mg", 0.5692, 0.6819, 0.8035], ["O", 0.6251, 0.1089, 0.4442], ["O", 0.3009, 0.2046, 0.8031], ["O", 0.2588, 0.3276, 0.7013], ["O", 0.2754, 0.8163, 0.8926], ["Mg", 0.9391, 0.2036, 0.5053], ["O", 0.366, 0.1849, 0.5594], ["Mg", 0.0843, 0.0313, 0.63], ["O", 0.5787, 0.8072, 0.5281], ["O", 0.6444, 0.0884, 0.8235], ["O", 0.8907, 0.7001, 0.7206], ["Mg", 0.5482, 0.7991, 0.5905]]}, "definitions": "The barrier for holes is the channel's valence edge less the insulator's, and that for electrons is the insulator's conduction edge less the channel's. By our own rule, the glass's valence edge passes over one filled level for every 20 anions, which in oxides usually puts it 0.2 to 0.7 eV under the highest, and with nitrogen can put it further. Its conduction edge passes over up to as many empty levels that are spread over fewer than ten atoms.", "run_times": ["r²SCAN and HSE06 on the channel's crystal in our DFT code (8 atoms): 44 s on 16 vCPUs (Intel Xeon).", "melt, quench and vibrations of the glass with PET-MAD, 6 runs (125 atoms): 1,093 to 1,283 s each on 4 vCPUs (Intel Xeon).", "r²SCAN relaxation of the glass in our DFT code, 6 runs (125 atoms): 181 to 916 s each on 16 vCPUs (AMD EPYC, Intel Xeon).", "levels of the glass in our DFT code, once with HSE06 and twice with dielectric-dependent PBE0, 6 runs (125 atoms): 374 to 967 s each on 16 vCPUs (AMD EPYC, Intel Xeon).", "melt and quench of the insulator on the channel with PET-MAD, 10 runs (258 atoms): 1,084 to 1,801 s each on 16 vCPUs (AMD EPYC).", "r²SCAN relaxation of the stack in our DFT code, 10 runs (258 atoms): 306 to 829 s each on 16 vCPUs (Intel Xeon)."]}